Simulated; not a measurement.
{"formula": "Sc5Rh2", "space_group": "C2/c", "property": "optical response and colour of a metal", "method": {"name": "r²SCAN", "program": "dft", "known_error": "In our tests on 21 metals, its reflectance near 633 nm missed the measured one by 4 percentage points in the median, but by 19 to 28 in copper, TiN and AuAl₂, and in an earlier test by 38 in VN."}, "notes": ["The spectrum is that of independent particles, without local fields or spin–orbit coupling. The free electrons' damping isn't calculated, but taken as 0.1 eV. The transitions between bands are smeared by 0.1 eV, and their lifetimes, which would smooth peaks and dips, are left out.", "A reflectance is a flat surface's at normal incidence, and the colour is that of its mirror reflection in daylight. They and ε are means over polarisations. The film is free-standing and has that mean ε, and the sunlight is AM1.5G. The sphere is far smaller than the wavelength, and a value for a range is a mean over photon energy. The dip is the lowest clear local minimum from 390 to 750 nm, and its place is only rough.", "The lowest plasmon is taken as the first energy at which ε₁ rises through zero with an ε₂ under 2, or under 5 if that zero is sharp. The strongest peak of energy loss can lie far higher. Over 8 eV ε₁ often grazes zero, so the plasmon can be many eV wide, and another zero could have counted. Its energy hasn't been tested against measurement."], "values": {"unscreened_plasma_energy_of_free_electrons_eV": 1.61, "least_unscreened_plasma_energy_over_polarisations_eV": 1.38, "polarisation_of_plasmon_and_onset": "in the direction in which the crystal conducts best", "lowest_plasmon_eV": 12.21, "interband_onset_eV": null, "reflectance_percent": {"450 nm": 42, "550 nm": 49, "633 nm": 53, "650 nm": 53}, "permittivity_at_633_nm": {"ε1": -0.87, "ε2": 18}, "dip_in_reflectance": {"wavelength_nm": 480, "reflectance_percent": 40}, "interband_ε2": {"0.5 eV": 82, "0.75 eV": 41, "1 eV": 24, "1.25 eV": 24, "1.5 eV": 23, "2 eV": 17, "3 eV": 14, "5 eV": 7.2}, "plasmonic_quality_−ε1/ε2_at_633_nm": 0.05, "colour_CIELAB": {"L*": 75, "a*": 3, "b*": 7, "C*": 8}, "sunlight_absorbed_by_an_opaque_piece_percent": 46, "daylight_through_a_10_nm_film_percent": 31, "width_of_hyperbolic_range_eV": 0.0, "absorption_of_a_small_sphere_in_water_um2_per_um3": {"400 to 700 nm": 16, "700 to 1350 nm": 6.0}, "mean_interband_ε2_from_800_to_2500_nm": 34}, "structure": {"cell": {"a": 14.726, "b": 6.079, "c": 6.641, "beta": 96.7}, "sites": [["Sc", "4e", 0, 0.0712, 0.25], ["Sc", "8f", 0.0926, 0.3719, 0.92], ["Sc", "8f", 0.222, 0.0608, 0.3135], ["Rh", "8f", 0.1103, 0.2192, 0.5659]], "relaxed_in": "r²SCAN", "starting_structure": "a calculated one from the Alexandria database"}, "ground_state": {"method": "r²SCAN", "program": "dft", "energy_above_hull_meV_per_atom": 19, "magnetic_order": "none"}, "notes_on_the_results": {"notes": ["The free electrons' plasma energy is 1.61 eV (1.8 at 19° from c, 1.6 along b and 1.4 at 12° from a). The plasmon is given for light polarised in the direction in which the crystal conducts best. That polarisation's ε₁ first rises through zero at 0.25 eV, but with an ε₂ of 145 that is too damped to count as a plasmon. The lowest zero that is sharp, or has little loss, is the plasmon at 12.21 eV.", "Up to 8 eV, the mean ε₂ of the transitions between bands has a local peak of 14 at 3.0 eV. For light polarised in the direction in which the crystal conducts best, the ε₂ of the transitions between bands is already over 1 at 0.3 eV, the lowest energy that is looked at, so no onset is given. A clear window, in which it stays under 1 just above the plasmon, is looked for only where the plasmon lies under 5 eV.", "At 633 nm, by axis, ε is −2.9 + 19i at 31° from c, −0.23 + 16i along b and 0.53 + 19i at 24° from a. Depending on the polarisation, the reflectance runs from 50 to 56%, a contrast of 6 points.", "Between 0.5 and 5 eV, a small sphere of it in water absorbs with its most prominent peak at 2.44 eV, where its cross-section for each volume is 20 μm² per μm³ and ε is 0.18 + 11i for the polarisation that absorbs most. By 5 eV that cross-section has risen further, to 74. The sphere's plasmon needs ε₁ near −3.5 and a small ε₂.", "From 0.94 eV to 1.60 eV, ε₁ is negative for one polarisation and positive for another, and that is the widest of several such stretches. But to count as hyperbolic it has to be larger in size than ε₂ in both, and no such range is 0.05 eV wide. Within that stretch it comes nearest at 1.07 eV, where ε is −5.9 + 22i along b and 6.4 + 23i at 24° from a."]}, "run_times": {"this_property": ["r²SCAN single point with independent-particle optics (14 atoms, 216 k-points, 108-point k-mesh for the optics, 245 bands, k·p interpolation between the k-points): 62 s on 16 vCPUs (AMD EPYC)."]}}